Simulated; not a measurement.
{"title": "Selective deposition: H₂ [hydrogen] on what Ru(C₆H₆)(chd) [(benzene)(1,3-cyclohexadiene)ruthenium] leaves on amorphous HfO₂ with 6.7 OH per nm²", "notation": "A star marks what is bound to the surface. ·H marks a molecule or ligand that has taken up a hydrogen. C₆H₆ is benzene and chd is 1,3-cyclohexadiene. ·H₂ marks one that has taken up two. Where an atom is called the face's, it may be the fragment's.", "series": [{"series": "Selective deposition: H₂ [hydrogen] on what Ru(C₆H₆)(chd) [(benzene)(1,3-cyclohexadiene)ruthenium] leaves on each surface", "what_changes": "the surface"}, {"series": "Selective deposition: H₂ [hydrogen] on what each precursor leaves on amorphous HfO₂ with 6.7 OH per nm²", "what_changes": "the precursor"}, {"series": "Selective deposition: each co-reactant on what Ru(C₆H₆)(chd) [(benzene)(1,3-cyclohexadiene)ruthenium] leaves on amorphous HfO₂ with 6.7 OH per nm²", "what_changes": "the co-reactant"}], "method": {"slab": "The slab was cut from a glass that the learned potential PET-MAD-S 1.6 quenched from the melt, and that r²SCAN+rVV10 relaxed to zero stress. Its lower part is held, and carries three split water molecules. That potential placed the water, and annealed the slab, and r²SCAN+rVV10 then chose among several forms. It carries the product of the fastest first reaction that was found, O–H* + Ru(C₆H₆)(chd) → O–Ru(C₆H₆)(chd·H)*. For this record DFT relaxed all but the 49 held atoms of the slab's 132 (Hf₂₈RuC₁₂H₂₈O₆₃), in a periodic cell of 11.05 by 10.82 Å at 92° (1.19 nm²) that is 32.5 Å high.", "dft": "Plane-wave PAW DFT, with a cutoff of 540 eV (around which the plane waves fade out), the Γ point alone, Gaussian smearing of 0.01 eV and a dipole correction. Each gas is one molecule in a box, at the same cutoff. Structures were converged on r²SCAN+rVV10's own forces, to 0.03 eV/Å unless a doubt says otherwise, by our optimiser, in which a learned potential only chooses the next point. Each energy is then a single point with a search for lower electronic states, magnetic ones included. The values in HSE06-D3(BJ), optB88-vdW, rev-vdW-DF2 and ωB97M-V are such single points on r²SCAN+rVV10's structures, and not those methods' own minima or saddles.", "search_for_poses": "The bound state is the lowest unreacted one that the searches for reactions met, so only places near the reacting sites were tried.", "search_for_reactions": "The sorts of reaction were chosen by rule, from the molecule's groups and the face's sites. Each was searched with the potential PET-MAD (PET-MAD-S 1.6, learned from r²SCAN without spin), with D3(BJ) added, from many docked starts at a few sites of each kind, by climbing from half-made bonds and by driving them. A second search with a learned potential proposed further paths. DFT followed the likeliest paths of the likeliest sorts, going by their tops and by how firmly their products are held. A product is its own path's, and a lower one may lie at another site. A saddle has a negative curvature in DFT, and was followed down on both sides. No barrier was searched for between the gas, the bound state and a path's own start. A lower path, or another reaction altogether, may exist.", "warnings": "The optimiser's points go through the program's interface for dynamics, which can warn of a trajectory's energy whenever the search jumps to an unrelated structure. A real change of electronic state at a given structure shows against its single point, and is then listed as a doubt.", "states": "All of these are r²SCAN+rVV10's, unless a key names another method. An atom's number is its place in the cell, and a bonded neighbour is any atom within about 1.3 times the sum of the covalent radii, which at a saddle can be a mere contact. Energies count from the surface before the step, with any arriving gas far away. An imaginary wavenumber is from DFT's curvature along a direction that the optimiser's model gave, so its size is a lower limit. A slab's gap and edges are those of the whole thin slab at its k-points, surface states and underside included, so they aren't the material's own. Where a molecule has no bound empty level, its LUMO is a state of its box. The dipole is the whole cell's, and is positive where its positive end is on top. Lists of vibrations hold the other atoms still, and so can give a smaller imaginary one. Positions are those of the molecule and the atoms that hold it, with the vacuum along +z."}, "known_errors": ["This method's transition states missed our check against measurements: r²SCAN+rVV10 put 18 of 19, mostly of small molecules on silicon and metals, lower against the gas than experiments do, and was off by 0.38 eV on average (76% of their mean size, or 3.7 decades in a rate at 250 °C), and rev-vdW-DF2 by 0.30 eV (59%). A second check judged r²SCAN+rVV10's mean errors by pass marks that we fixed beforehand. Its measurements are mostly of small molecules, and its desorptions mostly of weakly bound ones, near 200 K. The 55 free-energy barriers to desorption from metals were 22% off, mostly too high, which passes, but is no better than guessing one value for all (rev-vdW-DF2 was 30% off, mostly too low, and misses). Without Au and Ag r²SCAN+rVV10's error is 32%, which would miss. The 31 on bare oxides and graphite were 18% off, which passes (rev-vdW-DF2 was 29% off, and misses). The 20 prefactors of desorption were 1.5 decades off, mostly too high, which only just passes, but is no better than guessing one value for all. The 16 free-energy barriers to a first reaction on metals were 26% off, mostly too low, which misses (rev-vdW-DF2 was 26% off, mostly too low, and misses). The 14 free-energy barriers to a layer's decomposition on metals were 51% off, mostly too high, which misses, and is no better than guessing one value for all (rev-vdW-DF2 was 50% off, and misses). The worst was four times too high, in a perfect layer that left its fragments no free site, and 3 more layers gave no value. The 10 chances that a precursor reacts at a collision were 4.2 decades off, too high in 8, which misses, and is no better than guessing one value for all (rev-vdW-DF2 was 4.0 decades off, too high in 8, and misses). About half of those references are our estimates from the dose that saturates a face, whereas the calculation is for its best site. The 12 chances that H₂ or CH₄ reacts at a collision with a metal were 1.6 decades off, too high in 12, which passes (rev-vdW-DF2 was 1.0 decades off, too high in 10, and passes). The 43 full layers' densities were 27% off, which misses. On metals the outcome was right for 42 of 43 molecules that react on heating, and 18 of 27 that leave whole, which misses. Another 5 of its slowest cases hadn't ended. No rate was checked for a precursor of Mo, Ru or Hf, on a native oxide, or for any precursor on a layer.", "In r²SCAN+rVV10, 39 bound states moved by 0.02 eV on average (1% of the binding), and by 0.2 eV at most. The tops of 34 fastest reactions moved by 0.11 eV (11% of the barrier): four were lower by 0.1 to 0.5 eV, and three were higher, the worst by 0.8 and 1.2 eV. Once a slower reaction's top fell by 0.5 eV, which made it the fastest. Both searches share their potentials and their rules for sites, so they can miss the same path.", "Outside the rates, energies are electronic ones, extrapolated to no smearing, with no zero-point, thermal or entropy terms and no spin–orbit coupling. They hold for this slab and coverage, and the slab's size wasn't varied for this case.", "The face is one ideal slab, without steps, defects or impurities other than any that its description names, and it carries one such molecule in each cell.", "These are calculated steps on ideal slabs, and no forecast of whether or where a film grows, even where the methods agree. A rule that we built on such steps called 22 of 50 published cases of selective deposition rightly (44%), where always saying “no selectivity” gets 25."], "doubts": ["This is one patch of 1.2 nm² of one glass, whose sites differ from each other and from other patches'."], "binding": {"value": {"quantity": "adsorption energy, which is negative where it binds. With its sign turned it's the barrier to desorption, if none lies in the way of adsorption", "eV": {"r²SCAN+rVV10": -0.13, "HSE06-D3(BJ)": -0.15, "optB88-vdW": -0.16, "rev-vdW-DF2": -0.13, "ωB97M-V": -0.14}, "agreement": "The slab's 5 methods with dispersion agree on the sign, and span 0.03 eV, or 23% of r²SCAN+rVV10's value."}, "held_by": "no bond or hydrogen bond, going by distances", "shortest_distances_Å": {"its H to the face's H": 2.34}, "states": {"the surface alone": {"bonded_neighbours_Å": {"H96": "O82 0.96"}, "bader_charges_e": {"H96": 0.57}, "gap_eV": {"r²SCAN+rVV10": 3.04, "HSE06-D3(BJ)": 4.04}, "band_edges_from_the_vacuum_eV": {"r²SCAN+rVV10": {"highest_filled": -4.81, "lowest_empty": -1.77}, "HSE06-D3(BJ)": {"highest_filled": -5.3, "lowest_empty": -1.26}}, "dipole_e_Å": 1.0}, "the free molecule": {"bonded_neighbours_Å": {"H133": "H134 0.74", "H134": "H133 0.74"}, "bader_charges_e": {"H133": 0.0, "H134": 0.0}, "homo_lumo_gap_eV": {"r²SCAN+rVV10": 10.91, "HSE06-D3(BJ)": 11.49}}, "the bound molecule": {"bonded_neighbours_Å": {"H96": "O82 0.96", "H133": "H134 0.75", "H134": "H133 0.75"}, "bader_charges_e": {"H96": 0.58, "H133": 0.04, "H134": -0.04, "sum over the atoms from the gas": 0.0}, "gap_eV": {"r²SCAN+rVV10": 2.96, "HSE06-D3(BJ)": 3.99}, "dipole_e_Å": 1.01}}, "vibrations": {"method": "r²SCAN+rVV10, harmonic, with imaginary wavenumbers written as negative", "moving_atoms": "H2", "zero_point_energy_less_the_reactants_eV": 0.06, "wavenumbers_per_cm": [4340, 390, 202, 172, 147, 68]}, "positions_Å": "O82 3.15 10.64 16.68; H96 2.56 10.61 17.44; H133 0.25 10.86 17.69; H134 0.42 11.17 18.35"}, "reactions": [{"sort": "transfer of its hydrogen to the fragment's chd·H", "equation": "Ru(C₆H₆)(chd·H)* + H₂ → RuH(C₆H₆)* + chd·H₂", "reacting_bonds": {"where_the_path's_search_began": "with its hydrogen going to a CH bonded to two C and one Ru", "bonds_to_form": ["H134–C122", "Ru106–H133"], "bonds_to_break": ["H133–H134"], "bonds_free_to_break_or_stay": ["Ru106–C122"]}, "outcome": "Three saddles were found on the path. Another proposed path has a saddle 0.66 eV lower in r²SCAN+rVV10, but was passed over, as its product was poorer or its other stages higher or not found. DFT relaxed another start at this site to a minimum with the by-product still adsorbed, and that gives the products on the surface. No way to it was joined. The by-product was then taken away and the rest relaxed by DFT, with no saddle for its leaving searched for.", "doubts": ["Some of these results are doubtful; see the notes after them."], "values": [{"quantity": "barrier, from the bound molecule to the highest saddle", "eV": {"r²SCAN+rVV10": 0.83, "HSE06-D3(BJ)": 0.65, "optB88-vdW": 0.81, "rev-vdW-DF2": 0.82, "ωB97M-V": 0.7}, "agreement": "The slab's 5 methods with dispersion span 0.18 eV, or 22% of r²SCAN+rVV10's value."}, {"quantity": "energy of the highest saddle, from the reactants apart", "eV": {"r²SCAN+rVV10": 0.7, "HSE06-D3(BJ)": 0.5, "optB88-vdW": 0.65, "rev-vdW-DF2": 0.69, "ωB97M-V": 0.56}, "agreement": "The slab's 5 methods with dispersion agree on the sign, and span 0.20 eV, or 29% of r²SCAN+rVV10's value."}, {"quantity": "reaction energy with all the products on the surface, from the reactants apart", "eV": {"r²SCAN+rVV10": -0.8, "HSE06-D3(BJ)": -1.12, "optB88-vdW": -0.76, "rev-vdW-DF2": -0.69, "ωB97M-V": -1.01}, "agreement": "The slab's 5 methods with dispersion agree on the sign, and span 0.43 eV, or 54% of r²SCAN+rVV10's value."}, {"quantity": "reaction energy with the by-product in the gas, from the reactants apart"}, {"quantity": "desorption energy of the by-product, which includes the surface's relaxation afterwards, with no barrier searched for", "eV": {"r²SCAN+rVV10": 0.63, "HSE06-D3(BJ)": 0.78, "optB88-vdW": 0.76, "rev-vdW-DF2": 0.57, "ωB97M-V": 0.7}, "agreement": "The slab's 5 methods with dispersion agree on the sign, and span 0.21 eV, or 33% of r²SCAN+rVV10's value."}], "notes": ["Where two minima follow each other on the path, the saddle between them wasn't located. They can differ in conformation or in bonding."], "states": [{"state": "the path's start", "is": "a minimum", "energy_eV": -0.13, "lengths_Å": {"H134–C122": 5.76, "Ru106–H133": 5.96, "H133–H134": 0.75, "Ru106–C122": 2.19}, "bonded_neighbours_Å": {"Ru106": "9 C at 2.09 to 2.32, O72 2.14", "C122": "H130 1.09, C123 1.43, C121 1.52, Ru106 2.19", "H133": "H134 0.75", "H134": "H133 0.75"}, "bader_charges_e": {"Ru106": 0.89, "C122": -0.11, "H133": 0.04, "H134": -0.04, "sum over the atoms from the gas": 0.0}, "gap_eV": {"r²SCAN+rVV10": 2.96, "HSE06-D3(BJ)": 3.99}, "dipole_e_Å": 1.01}, {"state": "saddle 1", "is": "a saddle", "energy_eV": 0.57, "lengths_Å": {"H134–C122": 6.21, "Ru106–H133": 5.55, "H133–H134": 0.75, "Ru106–C122": 2.21}, "angles_deg": {"H133–H134–C122": 143, "Ru106–C122–H134": 101, "H134–H133–Ru106": 68, "C122–Ru106–H133": 159}, "imaginary_wavenumber_per_cm": 106, "bonded_neighbours_Å": {"Ru106": "9 C at 2.12 to 2.29", "C122": "H130 1.09, C123 1.42, C121 1.52, Ru106 2.21", "H133": "H134 0.75", "H134": "H133 0.75"}, "bader_charges_e": {"Ru106": 0.82, "C122": -0.12, "H133": 0.06, "H134": -0.06}, "gap_eV": {"r²SCAN+rVV10": 1.8, "HSE06-D3(BJ)": 3.03}, "dipole_e_Å": 1.47, "other_bonds_since_the_reactants": "O72–Ru106 parted"}, {"state": "intermediate 1", "is": "a minimum", "energy_eV": 0.17, "lengths_Å": {"H134–C122": 5.94, "Ru106–H133": 4.99, "H133–H134": 0.75, "Ru106–C122": 2.17}, "other_bonds_since_the_reactants": "Ru106–C119 and Ru106–H126 formed, and O51–Hf55 and O72–Ru106 parted"}, {"state": "intermediate 2", "is": "a minimum", "energy_eV": 0.08, "lengths_Å": {"H134–C122": 5.35, "Ru106–H133": 5.06, "H133–H134": 0.75, "Ru106–C122": 2.17}, "other_bonds_since_the_reactants": "Hf24–O51, Ru106–C119 and Ru106–H126 formed, and O51–Hf55 and O72–Ru106 parted"}, {"state": "saddle 2", "is": "a saddle", "energy_eV": 0.7, "lengths_Å": {"H134–C122": 4.05, "Ru106–H133": 2.49, "H133–H134": 0.76, "Ru106–C122": 2.16}, "angles_deg": {"H133–H134–C122": 29, "Ru106–C122–H134": 42, "H134–H133–Ru106": 109, "C122–Ru106–H133": 94}, "imaginary_wavenumber_per_cm": 85, "bonded_neighbours_Å": {"Ru106": "9 C at 2.11 to 2.28", "C122": "H130 1.09, C123 1.42, C121 1.52, Ru106 2.16", "H133": "H134 0.76", "H134": "H133 0.76"}, "bader_charges_e": {"Ru106": 0.78, "C122": -0.13, "H133": -0.12, "H134": 0.12}, "gap_eV": {"r²SCAN+rVV10": 1.56, "HSE06-D3(BJ)": 2.79}, "dipole_e_Å": 1.36, "other_bonds_since_the_reactants": "Hf24–O51 formed, and O51–Hf55 and O72–Ru106 parted"}, {"state": "intermediate 3", "is": "a minimum", "energy_eV": 0.2, "lengths_Å": {"H134–C122": 3.02, "Ru106–H133": 1.71, "H133–H134": 0.88, "Ru106–C122": 2.2}, "other_bonds_since_the_reactants": "Hf24–O51 and Ru106–H134 formed, and O51–Hf55 and O72–Ru106 parted"}, {"state": "intermediate 4", "is": "a minimum", "energy_eV": 0.12, "lengths_Å": {"H134–C122": 2.55, "Ru106–H133": 1.68, "H133–H134": 0.89, "Ru106–C122": 2.2}, "other_bonds_since_the_reactants": "Ru106–H134 formed, and O72–Ru106 parted"}, {"state": "saddle 3", "is": "a saddle", "energy_eV": 0.34, "lengths_Å": {"H134–C122": 1.65, "Ru106–H133": 1.56, "H133–H134": 1.78, "Ru106–C122": 2.23}, "angles_deg": {"H133–H134–C122": 96, "Ru106–C122–H134": 46, "H134–H133–Ru106": 58, "C122–Ru106–H133": 83}, "imaginary_wavenumber_per_cm": 502, "bonded_neighbours_Å": {"Ru106": "H133 1.56, H134 1.62, 9 C at 2.09 to 2.37", "C122": "H130 1.09, C123 1.44, C121 1.52, Ru106 2.23", "H133": "Ru106 1.56", "H134": "Ru106 1.62"}, "bader_charges_e": {"Ru106": 0.66, "C122": -0.06, "H133": -0.06, "H134": 0.05}, "gap_eV": {"r²SCAN+rVV10": 2.61, "HSE06-D3(BJ)": 3.67}, "dipole_e_Å": 1.42, "other_bonds_since_the_reactants": "O72–Ru106 parted"}, {"state": "the path's end", "is": "a minimum", "energy_eV": 0.22, "lengths_Å": {"H134–C122": 1.24, "Ru106–H133": 1.57, "H133–H134": 2.05, "Ru106–C122": 2.31}, "bonded_neighbours_Å": {"Ru106": "H133 1.57, H134 1.77, 9 C at 2.07 to 2.34", "C122": "H130 1.09, H134 1.24, C123 1.48, C121 1.54, Ru106 2.31", "H133": "Ru106 1.57", "H134": "C122 1.24, Ru106 1.77"}, "bader_charges_e": {"Ru106": 0.71, "C122": -0.04, "H133": -0.09, "H134": 0.01}, "gap_eV": {"r²SCAN+rVV10": 2.23, "HSE06-D3(BJ)": 3.39}, "dipole_e_Å": 1.46, "other_bonds_since_the_reactants": "Ru106–H134 formed, and O51–Hf55 and O72–Ru106 parted"}, {"state": "the leaving gas", "is": "a molecule of C₆H₁₀", "lengths_Å": {"H134–C122": 1.09}, "bonded_neighbours_Å": {"C122": "H134 1.09, H130 1.10, C123 1.50, C121 1.53", "H134": "C122 1.09"}, "bader_charges_e": {"C122": 0.06, "H134": -0.01}, "homo_lumo_gap_eV": {"r²SCAN+rVV10": 5.69, "HSE06-D3(BJ)": 5.98}}, {"state": "the products together on the surface", "bonded_neighbours_Å": {"Ru106": "H133 1.60, O72 2.10, O103 2.15, C107 2.14, C108 2.14, C109 2.15, C112 2.16, C111 2.31, C110 2.32", "C122": "H134 1.10, H130 1.10, C123 1.50, C121 1.53", "H133": "Ru106 1.60", "H134": "C122 1.10"}, "bader_charges_e": {"Ru106": 0.96, "C122": 0.06, "H133": -0.22, "H134": -0.01}, "gap_eV": {"r²SCAN+rVV10": 2.94, "HSE06-D3(BJ)": 4.14}, "dipole_e_Å": 0.64}, {"state": "the product without its by-product", "bonded_neighbours_Å": {"Ru106": "H133 1.60, O72 2.10, O103 2.15, C107 2.13, C108 2.14, C109 2.15, C112 2.15, C111 2.31, C110 2.32", "H133": "Ru106 1.60"}, "bader_charges_e": {"Ru106": 0.96, "H133": -0.22}, "gap_eV": {"r²SCAN+rVV10": 2.94, "HSE06-D3(BJ)": 4.14}, "dipole_e_Å": 0.65}], "vibrations_at_its_top": {"method": "r²SCAN+rVV10, harmonic, with imaginary wavenumbers written as negative", "moving_atoms": "C6H11O", "zero_point_energy_less_the_reactants_eV": 0.09, "wavenumbers_per_cm": [4044, 3149, 3125, 3118, 3076, 3034, 3026, 3009, 2998, 2984, 1489, 1486, 1481, 1443, 1432, 1368, 1349, 1336, 1328, 1267, 1206, 1160, 1150, 1132, 1068, 1053, 1023, 982, 951, 935, 879, 872, 843, 830, 735, 629, 626, 596, 594, 517, 484, 457, 399, 382, 359, 285, 273, 260, 190, 160, 95, 79, 67, -108]}, "positions_Å": {"saddle 2": "H99 7.36 1.07 21.56; Ru106 9.00 2.01 19.21; C119 7.87 -0.70 19.34; C120 7.82 -0.92 20.85; C121 8.19 0.36 21.60; C122 9.47 0.95 21.03; C123 10.10 0.33 19.92; C124 9.21 -0.14 18.92; H125 7.71 -1.64 18.79; H126 7.04 -0.06 19.03; H127 6.83 -1.26 21.15; H128 8.53 -1.71 21.12; H129 8.35 0.15 22.66; H130 10.11 1.48 21.74; H131 11.17 0.41 19.74; H132 9.63 -0.46 17.97; H133 6.57 2.16 19.74; H134 6.18 2.28 19.10", "the product without its by-product": "Ru106 6.39 3.66 18.95; H133 5.19 3.28 19.93"}, "notes_on_the_results": {"doubts": ["By intermediate 2, Hf24–O51 formed too. The energies include that.", "By intermediate 3, O51–Hf55 parted too. The energies include that."]}}, {"sort": "displacement of the fragment's C₆H₆", "equation": "Ru(C₆H₆)(chd·H)* + H₂ → Ru(chd·H)(H₂)* + C₆H₆, with the co-reactant's H–H bond parted", "outcome": "All the structures that it had calculated, on any proposed path, were then linked to their near neighbours. The top that is given is the highest structure on the lowest such chain from the whole molecule to a product of this sort, perhaps at another site. A gap in it was bridged by driving the bonds in DFT. That product lies at about -0.5 eV in r²SCAN+rVV10, but the products that are given are the first search's. Any doubts or notes on a saddle or a path are the first search's.", "doubts": ["Its top is the highest structure on the lowest way through all that DFT's search calculated, and may be no true saddle.", "Some of these results are doubtful; see the notes after them."], "values": [{"quantity": "barrier, from the bound molecule to the approximate top", "eV": {"r²SCAN+rVV10": 1.09, "HSE06-D3(BJ)": 1.03, "optB88-vdW": 1.08, "rev-vdW-DF2": 1.18, "ωB97M-V": 1.13}, "agreement": "The slab's 5 methods with dispersion span 0.15 eV, or 14% of r²SCAN+rVV10's value."}, {"quantity": "energy of the approximate top, from the reactants apart", "eV": {"r²SCAN+rVV10": 0.95, "HSE06-D3(BJ)": 0.88, "optB88-vdW": 0.92, "rev-vdW-DF2": 1.05, "ωB97M-V": 1.0}, "agreement": "The slab's 5 methods with dispersion agree on the sign, and span 0.17 eV, or 18% of r²SCAN+rVV10's value."}, {"quantity": "reaction energy with all the products on the surface, from the reactants apart", "eV": {"r²SCAN+rVV10": -0.53, "HSE06-D3(BJ)": -0.71, "optB88-vdW": -0.48, "rev-vdW-DF2": -0.37, "ωB97M-V": -0.45}, "agreement": "The slab's 5 methods with dispersion agree on the sign, and span 0.34 eV, or 64% of r²SCAN+rVV10's value."}, {"quantity": "reaction energy with the by-product in the gas, from the reactants apart"}, {"quantity": "desorption energy of the by-product, which includes the surface's relaxation afterwards, with no barrier searched for", "eV": {"r²SCAN+rVV10": 0.8, "HSE06-D3(BJ)": 0.98, "optB88-vdW": 0.89, "rev-vdW-DF2": 0.65, "ωB97M-V": 0.9}, "agreement": "The slab's 5 methods with dispersion agree on the sign, and span 0.33 eV, or 41% of r²SCAN+rVV10's value."}], "notes": ["Where two minima follow each other on the path, the saddle between them wasn't located. They can differ in conformation or in bonding."], "states": [{"state": "the approximate top", "lengths_Å": {"Ru106–H134": 3.59, "Ru106–C107": 3.44, "Ru106–C108": 3.55, "Ru106–C109": 3.08, "Ru106–C110": 2.31, "Ru106–C111": 2.23, "Ru106–C112": 2.9, "Ru106–H133": 2.98, "H133–H134": 0.75}, "bonded_neighbours_Å": {"Ru106": "O72 2.02, O103 2.22, C123 2.05, C122 2.20, C124 2.21, C111 2.23, C110 2.31", "C107": "H113 1.08, C112 1.37, C108 1.42", "C108": "H114 1.08, C109 1.37, C107 1.42", "C109": "H115 1.09, C108 1.37, C110 1.42", "C110": "H116 1.08, C109 1.42, C111 1.43, Ru106 2.31", "C111": "H117 1.08, C110 1.43, C112 1.43, Ru106 2.23", "C112": "H118 1.08, C107 1.37, C111 1.43", "H133": "H134 0.75", "H134": "H133 0.75"}, "bader_charges_e": {"Ru106": 0.98, "C107": -0.03, "C108": -0.02, "C109": -0.03, "C110": -0.12, "C111": -0.08, "C112": -0.04, "H133": 0.01, "H134": -0.02}, "gap_eV": {"r²SCAN+rVV10": 1.58, "HSE06-D3(BJ)": 2.71}, "dipole_e_Å": 0.51}, {"state": "the path's end", "is": "a minimum", "energy_eV": -0.53, "lengths_Å": {"Ru106–H134": 1.55, "Ru106–C107": 4.84, "Ru106–C108": 3.91, "Ru106–C109": 3.82, "Ru106–C110": 4.7, "Ru106–C111": 5.49, "Ru106–C112": 5.55, "Ru106–H133": 1.54, "H133–H134": 1.74}, "bonded_neighbours_Å": {"Ru106": "H133 1.54, H134 1.55, O72 2.07, O103 2.14, C123 2.08, C124 2.11, C122 2.12", "C107": "H113 1.08, C108 1.39, C112 1.39", "C108": "H114 1.09, C107 1.39, C109 1.39", "C109": "H115 1.08, C110 1.39, C108 1.39", "C110": "H116 1.09, C111 1.39, C109 1.39", "C111": "H117 1.08, C110 1.39, C112 1.39", "C112": "H118 1.09, C107 1.39, C111 1.39", "H133": "Ru106 1.54", "H134": "Ru106 1.55"}, "bader_charges_e": {"Ru106": 0.92, "C107": -0.01, "C108": -0.02, "C109": -0.01, "C110": -0.03, "C111": -0.03, "C112": -0.04, "H133": -0.06, "H134": -0.08}, "gap_eV": {"r²SCAN+rVV10": 2.8, "HSE06-D3(BJ)": 4.13}, "dipole_e_Å": 0.68, "other_bonds_since_the_reactants": "O103–Ru106 formed"}, {"state": "the surface after the step", "is": "a minimum", "lengths_Å": {"Ru106–H134": 1.55, "Ru106–H133": 1.54, "H133–H134": 1.76}, "bonded_neighbours_Å": {"Ru106": "H133 1.54, H134 1.55, O72 2.07, O103 2.14, C123 2.09, C124 2.11, C122 2.11", "H133": "Ru106 1.54", "H134": "Ru106 1.55"}, "bader_charges_e": {"Ru106": 0.92, "H133": -0.07, "H134": -0.09}, "gap_eV": {"r²SCAN+rVV10": 2.77, "HSE06-D3(BJ)": 4.08}, "band_edges_from_the_vacuum_eV": {"r²SCAN+rVV10": {"highest_filled": -4.53, "lowest_empty": -1.76}, "HSE06-D3(BJ)": {"highest_filled": -5.43, "lowest_empty": -1.34}}, "dipole_e_Å": 0.67, "other_bonds_since_the_reactants": "O103–Ru106 formed"}], "notes_on_the_results": {"doubts": ["Its top has no imaginary vibration among the atoms that were moved, so it's very flat, or needs more of the face to move.", "At saddle 2 none of the step's own bonds is clearly forming or breaking: each is either well beyond a bond's length or little changed by the unstable mode, in which H132 moves most. So it's either a very loose saddle or that of another motion on the way, such as a group's turning. Values that rest on it are this path's, and a better path may lie lower.", "The single point of intermediate 5 has a force of 0.13 eV/Å, where the run that made its structure had 0.02.", "The single point of saddle 4 has a force of 0.42 eV/Å, where the run that made its structure had 0.03."]}}, {"sort": "scission of its H–H bond across the fragment's bond to the face", "equation": "Ru(C₆H₆)(chd·H)* + H₂ → RuH(C₆H₆)(chd·H)* + H*, with that H on an atom that held the fragment, and then RuC₁₂H₁₆ leaves to the gas", "outcome": "All the structures that it had calculated, on any proposed path, were then linked to their near neighbours. The top that is given is the highest structure on the lowest such chain from the whole molecule to a product of this sort, perhaps at another site. A gap in it was bridged by driving the bonds in DFT. That product is the one given on the surface. Any doubts or notes on a saddle or a path are the first search's. The by-product was then taken away and the rest relaxed by DFT, with no saddle for its leaving searched for.", "doubts": ["Its top is the highest structure on the lowest way through all that DFT's search calculated, and may be no true saddle.", "Some of these results are doubtful; see the notes after them."], "values": [{"quantity": "barrier, from the bound molecule to the approximate top", "eV": {"r²SCAN+rVV10": 0.83, "HSE06-D3(BJ)": 0.65, "optB88-vdW": 0.81, "rev-vdW-DF2": 0.82, "ωB97M-V": 0.7}, "agreement": "The slab's 5 methods with dispersion span 0.18 eV, or 22% of r²SCAN+rVV10's value."}, {"quantity": "energy of the approximate top, from the reactants apart", "eV": {"r²SCAN+rVV10": 0.7, "HSE06-D3(BJ)": 0.5, "optB88-vdW": 0.65, "rev-vdW-DF2": 0.69, "ωB97M-V": 0.56}, "agreement": "The slab's 5 methods with dispersion agree on the sign, and span 0.20 eV, or 29% of r²SCAN+rVV10's value."}, {"quantity": "reaction energy with all the products on the surface, from the reactants apart", "eV": {"r²SCAN+rVV10": -0.78, "HSE06-D3(BJ)": -1.04, "optB88-vdW": -0.68, "rev-vdW-DF2": -0.73, "ωB97M-V": -0.87}, "agreement": "The slab's 5 methods with dispersion agree on the sign, and span 0.36 eV, or 46% of r²SCAN+rVV10's value."}, {"quantity": "reaction energy with the by-product in the gas, from the reactants apart"}, {"quantity": "desorption energy of the by-product, which includes the surface's relaxation afterwards, with no barrier searched for", "eV": {"r²SCAN+rVV10": 1.26, "HSE06-D3(BJ)": 1.48, "optB88-vdW": 1.37, "rev-vdW-DF2": 1.06, "ωB97M-V": 1.39}, "agreement": "The slab's 5 methods with dispersion agree on the sign, and span 0.42 eV, or 33% of r²SCAN+rVV10's value."}], "states": [{"state": "the approximate top", "lengths_Å": {"H134–O72": 2.16, "Ru106–H133": 2.49, "H133–H134": 0.76, "Ru106–O72": 4.49}, "bonded_neighbours_Å": {"O72": "Hf74 1.99, Hf55 2.01", "Ru106": "9 C at 2.11 to 2.28", "H133": "H134 0.76", "H134": "H133 0.76"}, "bader_charges_e": {"O72": -1.33, "Ru106": 0.78, "H133": -0.12, "H134": 0.12}, "gap_eV": {"r²SCAN+rVV10": 1.56, "HSE06-D3(BJ)": 2.79}, "dipole_e_Å": 1.36}, {"state": "the products together on the surface", "bonded_neighbours_Å": {"O72": "H134 0.98, Hf74 2.11, Hf55 2.19", "Ru106": "H133 1.61, 9 C at 2.10 to 2.28", "H133": "Ru106 1.61", "H134": "O72 0.98"}, "bader_charges_e": {"O72": -1.33, "Ru106": 0.68, "H133": -0.26, "H134": 0.59}, "gap_eV": {"r²SCAN+rVV10": 3.55, "HSE06-D3(BJ)": 4.51}, "dipole_e_Å": 0.49}, {"state": "the product without its by-product", "bonded_neighbours_Å": {"O72": "H134 0.96, Hf74 2.13, Hf55 2.21", "H134": "O72 0.96"}, "bader_charges_e": {"O72": -1.31, "H134": 0.59}, "gap_eV": {"r²SCAN+rVV10": 4.28, "HSE06-D3(BJ)": 5.31}, "dipole_e_Å": 0.45}], "notes_on_the_results": {"doubts": ["Its by-product was taken away and the rest relaxed. A short scan of any bond that held it met nothing harder than the reaction itself, but no saddle was searched for, so the rate is an upper limit.", "One of the potential's lowest adsorbed complexes reacted as DFT relaxed it, by this step or another, so there may be a way with no barrier."]}}], "rates": {"about": "Rates are by transition-state theory, from each named method's energies on r²SCAN+rVV10's structures, with a value for each temperature. The spread is the range of the methods' logarithms. rev-vdW-DF2 and optB88-vdW are close kin, so their agreement shows little. Gases are ideal, with their translation, rigid rotation, symmetry number and spin. Calculated vibrations are r²SCAN+rVV10's harmonic ones, of the whole molecule and of the surface's light atoms that it engages. A small imaginary one counts as real, and any under 50 cm⁻¹ is raised to that. Estimated vibrations come from a rule of ours, which turns a gas's rigid motions into soft vibrations and is fitted to calculated ones, so their prefactors are only typical ones. On 919 calculated states, most of them outside that fit, it misses the free energy's thermal part by 12% on average (about 13-fold in a rate at 280 °C), and by far more with bulky ligands, so it's shifted to match a like calculated state where there is one. Where H₂ meets a precursor's fragment, the estimate for a top or an added product is instead the median of the like calculated ones, which misses those by 7% on average. Every site is taken to cover 0.2 nm², to match the calculated one, to ignore its neighbours and to trap each molecule that strikes it while it's empty. Desorption follows from that by detailed balance. “At once” marks a constant over kT/h, about 10¹³ s⁻¹, where this theory fails and no spread is given. A reaction's rate is how fast an unreacted site is converted for good, if that were its only reaction. A product can fall back until its by-product leaves, or until a further step uses it up, which is assumed to take a second. Only the time that a site spends unreacted is counted, so a rate can exceed that step's. The rate includes the wait for a molecule, so it can't exceed the collisions, and methods that all reach that limit may still differ on the barrier. Tunnelling, other conformers and a weakly bound molecule's free gliding are left out, so the spread isn't the whole error. These are single steps on an ideal face, and not rates of growth.", "celsius": [150, 250, 350, 450], "gas_pressure_Pa": 10, "log10_collisions_with_a_site_per_second": [5.3, 5.2, 5.2, 5.1], "the_whole_molecule": {"vibrations": "calculated", "entropy_of_adsorption_J_per_mol_K_at_250_C_and_1_bar": -73, "desorption": {"log10_prefactor_per_second_at_250_C": 12.8, "arrhenius_activation_energy_eV_at_250_C": {"r²SCAN+rVV10": 0.04, "rev-vdW-DF2": 0.04, "optB88-vdW": 0.07, "HSE06-D3(BJ)": 0.06, "ωB97M-V": 0.04}, "log10_rate_constant_per_second": {"r²SCAN+rVV10": [12.3, 12.4, 12.4, 12.4], "rev-vdW-DF2": [12.3, 12.4, 12.5, 12.5], "optB88-vdW": [12.0, 12.1, 12.2, 12.3], "HSE06-D3(BJ)": [12.0, 12.2, 12.3, 12.3], "ωB97M-V": [12.2, 12.4, 12.4, 12.4], "spread": [0.3, 0.3, 0.3, 0.2]}}, "log10_share_of_sites_taken_if_it_did_not_react": {"r²SCAN+rVV10": [-7.0, -7.2, -7.3, -7.3], "rev-vdW-DF2": [-7.0, -7.2, -7.3, -7.3], "optB88-vdW": [-6.7, -6.9, -7.1, -7.1], "HSE06-D3(BJ)": [-6.8, -7.0, -7.1, -7.2], "ωB97M-V": [-7.0, -7.1, -7.2, -7.3], "spread": [0.3, 0.3, 0.2, 0.2]}}, "reactions": [{"equation": "Ru(C₆H₆)(chd·H)* + H₂ → RuH(C₆H₆)* + chd·H₂", "vibrations": "calculated", "over_its_transition_state_from_the_bound_molecule": {"log10_prefactor_per_second_at_250_C": 11.1, "arrhenius_activation_energy_eV_at_250_C": {"r²SCAN+rVV10": 0.83, "rev-vdW-DF2": 0.82, "optB88-vdW": 0.81, "HSE06-D3(BJ)": 0.65, "ωB97M-V": 0.69}, "log10_rate_constant_per_second": {"r²SCAN+rVV10": [1.2, 3.1, 4.4, 5.3], "rev-vdW-DF2": [1.4, 3.3, 4.5, 5.4], "optB88-vdW": [1.5, 3.3, 4.6, 5.5], "HSE06-D3(BJ)": [3.4, 4.9, 5.9, 6.6], "ωB97M-V": [2.8, 4.4, 5.5, 6.3], "spread": [2.2, 1.8, 1.5, 1.3]}}, "log10_reverse_rate_constant_per_second": {"r²SCAN+rVV10": [-5.0, -1.8, 0.4, 2.0], "rev-vdW-DF2": [-3.6, -0.7, 1.4, 2.8], "optB88-vdW": [-4.0, -1.0, 1.1, 2.6], "HSE06-D3(BJ)": [-6.4, -3.0, -0.6, 1.2], "ωB97M-V": [-5.8, -2.5, -0.2, 1.5], "spread": [2.8, 2.3, 2.0, 1.6]}, "desorption_of_its_by_product": {"log10_prefactor_per_second_at_250_C": 15.8, "arrhenius_activation_energy_eV_at_250_C": {"r²SCAN+rVV10": 0.52, "rev-vdW-DF2": 0.46, "optB88-vdW": 0.65, "HSE06-D3(BJ)": 0.67, "ωB97M-V": 0.59}, "log10_rate_constant_per_second": {"r²SCAN+rVV10": [9.6, 10.8, 11.6, 12.2], "rev-vdW-DF2": [10.3, 11.4, 12.1, 12.6], "optB88-vdW": [8.1, 9.6, 10.6, 11.3], "HSE06-D3(BJ)": [7.8, 9.4, 10.4, 11.1], "ωB97M-V": [8.8, 10.2, 11.1, 11.7], "spread": [2.5, 2.0, 1.7, 1.5]}}, "log10_chance_that_a_colliding_molecule_reacts_before_it_leaves": {"r²SCAN+rVV10": [-11.0, -9.2, -8.0, -7.1], "rev-vdW-DF2": [-10.9, -9.1, -7.9, -7.0], "optB88-vdW": [-10.5, -8.8, -7.7, -6.8], "HSE06-D3(BJ)": [-8.6, -7.3, -6.4, -5.7], "ωB97M-V": [-9.4, -7.9, -6.9, -6.2], "spread": [2.4, 1.9, 1.6, 1.4]}, "log10_rate_per_site_per_second_if_it_were_the_only_reaction": {"r²SCAN+rVV10": [-5.8, -4.0, -2.8, -2.0], "rev-vdW-DF2": [-5.6, -3.9, -2.8, -1.9], "optB88-vdW": [-5.2, -3.6, -2.5, -1.7], "HSE06-D3(BJ)": [-3.4, -2.1, -1.2, -0.6], "ωB97M-V": [-4.1, -2.7, -1.7, -1.0], "spread": [2.4, 1.9, 1.6, 1.4]}}, {"equation": "Ru(C₆H₆)(chd·H)* + H₂ → Ru(chd·H)(H₂)* + C₆H₆, with the co-reactant's H–H bond parted", "note": "An approximate top stands in for its transition state, so its rate is rough.", "vibrations": "calculated and estimated", "over_its_transition_state_from_the_bound_molecule": {"log10_prefactor_per_second_at_250_C": 12.1, "log10_rate_constant_per_second": {"r²SCAN+rVV10": [-0.9, 1.6, 3.3, 4.5], "rev-vdW-DF2": [-2.0, 0.7, 2.5, 3.8], "optB88-vdW": [-0.9, 1.6, 3.3, 4.5], "HSE06-D3(BJ)": [-0.2, 2.1, 3.7, 4.9], "ωB97M-V": [-1.5, 1.1, 2.9, 4.1], "spread": [1.8, 1.4, 1.2, 1.1]}}, "log10_rate_per_site_per_second_if_it_were_the_only_reaction": {"r²SCAN+rVV10": [-7.9, -5.6, -4.0, -2.8], "rev-vdW-DF2": [-9.1, -6.5, -4.8, -3.5], "optB88-vdW": [-7.6, -5.3, -3.8, -2.6], "HSE06-D3(BJ)": [-7.0, -4.8, -3.4, -2.3], "ωB97M-V": [-8.4, -6.0, -4.4, -3.2], "spread": [2.1, 1.7, 1.4, 1.2]}}, {"equation": "Ru(C₆H₆)(chd·H)* + H₂ → RuH(C₆H₆)(chd·H)* + H*, with that H on an atom that held the fragment, and then RuC₁₂H₁₆ leaves to the gas", "note": "An approximate top stands in for its transition state, so its rate is rough.", "vibrations": "calculated", "over_its_transition_state_from_the_bound_molecule": {"log10_prefactor_per_second_at_250_C": 11.1, "log10_rate_constant_per_second": {"r²SCAN+rVV10": [1.2, 3.1, 4.4, 5.3], "rev-vdW-DF2": [1.4, 3.3, 4.5, 5.4], "optB88-vdW": [1.5, 3.3, 4.6, 5.5], "HSE06-D3(BJ)": [3.4, 4.9, 5.9, 6.6], "ωB97M-V": [2.8, 4.4, 5.5, 6.3], "spread": [2.2, 1.8, 1.5, 1.3]}}, "log10_rate_per_site_per_second_if_it_were_the_only_reaction": {"r²SCAN+rVV10": [-5.8, -4.0, -2.8, -2.0], "rev-vdW-DF2": [-5.6, -3.9, -2.8, -1.9], "optB88-vdW": [-5.2, -3.6, -2.5, -1.7], "HSE06-D3(BJ)": [-3.4, -2.1, -1.2, -0.6], "ωB97M-V": [-4.1, -2.7, -1.7, -1.0], "spread": [2.4, 1.9, 1.6, 1.4]}}]}, "notes_on_the_results": {"doubts": ["The fragment is taken as given. By r²SCAN+rVV10 at 250 °C and 10 Pa it forms at 10^-2.3 s⁻¹ for each site, and falls back at 10^6.8 s⁻¹."]}, "run_times": ["r²SCAN+rVV10 relaxation, with the learned potential PET-MAD choosing the steps, 19 runs (105 to 134 atoms): 64 to 787 s each on 16 vCPUs (AMD EPYC, Intel Xeon).", "r²SCAN+rVV10 single point, with a search for lower electronic states, 45 runs (105 to 134 atoms): 161 to 2,358 s each on 16 vCPUs (AMD EPYC, Intel Xeon).", "r²SCAN+rVV10 relaxation of a molecule in the DFT code, with the learned potential PET-MAD choosing the steps, 3 runs (2 to 16 atoms): 13 to 42 s each on 8 vCPUs (AMD EPYC).", "r²SCAN+rVV10 single point of a molecule in the DFT code, with a search for lower electronic states, 3 runs (2 to 16 atoms): 18 to 68 s each on 8 vCPUs (AMD EPYC).", "search for the step's paths with the learned potential PET-MAD and D3(BJ), 3 runs (134 atoms): 4,914 to 10,412 s each on 16 vCPUs (AMD EPYC, Intel Xeon).", "first guesses at the step's saddles with the learned potential PET-MAD and D3(BJ), 3 runs (134 atoms): 593 to 790 s each on 16 vCPUs (AMD EPYC).", "searches for saddles and their ends with a learned potential, and not DFT, 9 runs (134 atoms): 7 to 866 s each on one shared H100.", "turning groups about their bonds, with no energies, 3 runs: 2 to 3 s each on 4 vCPUs (AMD EPYC).", "checks of the proposed structures with the learned potential PET-MAD and D3(BJ), 3 runs (134 atoms): 473 to 839 s each on 8 vCPUs (AMD EPYC).", "r²SCAN+rVV10 search for saddles and their ends in the DFT code, with the learned potential PET-MAD choosing the steps, 3 runs (134 atoms): 1,175 to 4,670 s each on 32 vCPUs (AMD EPYC).", "r²SCAN+rVV10 search for saddles and their ends in the DFT code, with the learned potential PET-MAD choosing the steps, 6 runs (134 atoms): 553 to 4,214 s each on 16 vCPUs (AMD EPYC, Intel Xeon).", "anneals by molecular dynamics, and relaxations with a learned potential, and not DFT, 3 runs (118 to 134 atoms): 55 to 65 s each on one shared H100.", "rev-vdW-DF2 single point of a molecule in the DFT code, with a search for lower electronic states, 3 runs (2 to 16 atoms): 10 to 69 s each on 8 vCPUs (AMD EPYC, Intel Xeon).", "optB88-vdW single point of a molecule in the DFT code, with a search for lower electronic states, 3 runs (2 to 16 atoms): 10 to 56 s each on 8 vCPUs (AMD EPYC, Intel Xeon).", "HSE06-D3(BJ) single point of a molecule in the DFT code, with a search for lower electronic states, 3 runs (2 to 16 atoms): 9 to 71 s each on 8 vCPUs (AMD EPYC, Intel Xeon).", "ωB97M-V single point of a molecule in the DFT code, with a search for lower electronic states, 3 runs (2 to 16 atoms): 25 to 191 s each on 8 vCPUs (AMD EPYC, Intel Xeon).", "rev-vdW-DF2 single point, with a search for lower electronic states, 8 runs (105 to 134 atoms): 55 to 392 s each on 16 vCPUs (AMD EPYC, Intel Xeon).", "optB88-vdW single point, with a search for lower electronic states, 8 runs (105 to 134 atoms): 56 to 142 s each on 16 vCPUs (AMD EPYC, Intel Xeon).", "HSE06-D3(BJ) single point, with a search for lower electronic states, 8 runs (105 to 134 atoms): 370 to 5,088 s each on 16 vCPUs (AMD EPYC, Intel Xeon).", "ωB97M-V single point, with a search for lower electronic states, 7 runs (105 to 134 atoms): 1,336 to 8,534 s each on 16 vCPUs (AMD EPYC, Intel Xeon).", "rev-vdW-DF2 single points on 7 structures in the DFT code, with a search for lower electronic states (134 atoms): 603 s on 16 vCPUs (AMD EPYC).", "optB88-vdW single points on 7 structures in the DFT code, with a search for lower electronic states (134 atoms): 706 s on 16 vCPUs (AMD EPYC).", "HSE06-D3(BJ) single points on 7 structures in the DFT code, with a search for lower electronic states (134 atoms): 6,095 s on 16 vCPUs (AMD EPYC).", "a run of the DFT code that needed more memory, 4 runs (134 atoms): 900 to 20,376 s each on 16 vCPUs (AMD EPYC, Intel Xeon).", "ωB97M-V single points on 7 structures in the DFT code, with a search for lower electronic states (134 atoms): 28,076 s on 32 vCPUs (Intel Xeon).", "rev-vdW-DF2 single points on 6 structures in the DFT code, with a search for lower electronic states (134 atoms): 1,344 s on 16 vCPUs (Intel Xeon).", "optB88-vdW single points on 6 structures in the DFT code, with a search for lower electronic states (134 atoms): 2,124 s on 16 vCPUs (Intel Xeon).", "HSE06-D3(BJ) single points on 6 structures in the DFT code, with a search for lower electronic states (134 atoms): 8,438 s on 16 vCPUs (Intel Xeon).", "ωB97M-V single points on 6 structures in the DFT code, with a search for lower electronic states (134 atoms): 19,390 s on 32 vCPUs (Intel Xeon).", "rev-vdW-DF2 single points on 4 structures in the DFT code, with a search for lower electronic states (134 atoms): 844 s on 16 vCPUs (Intel Xeon).", "optB88-vdW single points on 4 structures in the DFT code, with a search for lower electronic states (134 atoms): 789 s on 16 vCPUs (Intel Xeon).", "HSE06-D3(BJ) single points on 4 structures in the DFT code, with a search for lower electronic states (134 atoms): 2,691 s on 16 vCPUs (AMD EPYC).", "ωB97M-V single points on 4 structures in the DFT code, with a search for lower electronic states (134 atoms): 5,307 s on 32 vCPUs (AMD EPYC).", "r²SCAN+rVV10 force constants by finite differences in the DFT code, 24 runs (29 to 134 atoms): 81 to 1,860 s each on 16 vCPUs (AMD EPYC, Intel Xeon).", "r²SCAN+rVV10 force constants by finite differences in the DFT code, 2 runs (2 to 16 atoms): 25 to 379 s each on 8 vCPUs (AMD EPYC).", "ωB97M-V single point, with a search for lower electronic states (134 atoms): 1,264 s on 32 vCPUs (AMD EPYC).", "r²SCAN+rVV10 relaxation of a molecule in the DFT code, with the learned potential PET-MAD choosing the steps (29 atoms): 428 s on 16 vCPUs (AMD EPYC).", "r²SCAN+rVV10 single point of a molecule in the DFT code, with a search for lower electronic states (29 atoms): 185 s on 16 vCPUs (AMD EPYC).", "rev-vdW-DF2 single point of a molecule in the DFT code, with a search for lower electronic states (29 atoms): 61 s on 16 vCPUs (Intel Xeon).", "optB88-vdW single point of a molecule in the DFT code, with a search for lower electronic states (29 atoms): 32 s on 16 vCPUs (AMD EPYC).", "HSE06-D3(BJ) single point of a molecule in the DFT code, with a search for lower electronic states (29 atoms): 51 s on 16 vCPUs (AMD EPYC).", "ωB97M-V single point of a molecule in the DFT code, with a search for lower electronic states (29 atoms): 351 s on 16 vCPUs (AMD EPYC)."]}